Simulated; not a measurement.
{"formula": "TaNb2Ru", "space_group": "P4/mmm", "property": "orbital make-up of the electronic states", "method": {"name": "r²SCAN, with Löwdin's projections of the states", "program": "our DFT code", "known_error": "In our tests on 61 crystals, our DFT code and VASP agreed within 0.05 eV on a centre and 1 point on a share nine times in ten, but another choice of orbitals often changes a share by 10 to 60% of itself, and typically moves a centre by 0.1 eV, or by 0.3 for an early metal's d and 0.7 for a metal's p."}, "notes": ["Our DFT code projects the states on free atoms' orbitals, made orthogonal by Löwdin's method, and our own script averages over energy, so counts and shares are approximate.", "A shell's centre is the mean energy of the middle 80% of its filled states, over all its element's atoms, and its marks are the means around their 10% and 90% points. Its count includes its share of the bonds, so a formally empty shell has one too.", "Energies are from the Fermi level, and states are counted down to −12 eV, or −17 for Ta 5d and Nb 4d. A shell may have gaps between its marks, so its centre is a mean and needn't be a level. Weight in a distant band can pull a mark far out, and the centre too.", "Densities of states are of both spins, and are converged to about 5%, except beside narrow peaks and in dips. Those at the Fermi level are averaged over about 0.1 eV, so beside a steep edge they take in its tail.", "The rest of the states lies in shells that aren't named, such as most elements' outer s, or in no orbital, as between the atoms. Most metals' empty p shells aren't projected on, so their neighbours' counts and shares take in part of that weight.", "These states are calculated without spin–orbit coupling, which would split Ta 5d."], "caution": "The crystal's structure or ground state is in some doubt; see the notes after the results.", "structure": {"cell": {"a": 4.561, "c": 3.218}, "sites": [["Ta", "1a", 0, 0, 0], ["Nb", "2e", 0, 0.5, 0.5], ["Ru", "1c", 0.5, 0.5, 0]], "relaxed_in": "r²SCAN", "starting_structure": "a calculated one from the Alexandria database"}, "values": {"filled_shells": {"Ta 5d": {"electrons_per_atom": 4.0, "centre_eV": -2.02, "lower_mark_eV": -4.1, "upper_mark_eV": -0.5}, "Nb 4d": {"electrons_per_atom": 4.2, "centre_eV": -2.42, "lower_mark_eV": -4.4, "upper_mark_eV": -0.7}, "Ru 4d": {"electrons_per_atom": 7.2, "centre_eV": -2.95, "lower_mark_eV": -4.3, "upper_mark_eV": -1.3}}, "states_at_the_fermi_level_per_eV_per_atom": 0.46, "mean_states_per_eV_per_atom_in_ranges_from_the_fermi_level": {"−1.5 to 0 eV": 0.95, "−0.3 to 0 eV": 0.48, "0 to 0.3 eV": 0.48, "0 to 1.5 eV": 0.95}, "shares_at_the_fermi_level_percent": {"Nb 4d": 40, "Ta 5d": 27, "Ru 4d": 19, "the rest": 14}, "states_at_the_fermi_level_per_eV_per_atom_of_its_element": {"Ta 5d": 0.49, "Nb 4d": 0.36, "Ru 4d": 0.34}}, "ground_state": {"method": "r²SCAN", "program": "our DFT code", "energy_above_hull_meV_per_atom": 58, "magnetic_order": "none"}, "notes_on_the_results": {"notes": ["Within 1.5 eV of the Fermi level the density of states, per eV and atom and averaged over about 0.1 eV, is highest (1.45) at +1.35 eV. Within 1.5 eV of the Fermi level it is lowest (0.46) at the Fermi level.", "The remaining notes are on the crystal's structure and ground state.", "Another structure of this formula, one from OQMD in space group F-43m, lies 40 meV per atom below the crystal."]}, "run_times": {"this_property": ["Our DFT code, r²SCAN single point with density of states (4 atoms, 704 k-points, 4,500-point k-mesh for the density of states): 40 s on 4 vCPUs (Intel Xeon)."]}}